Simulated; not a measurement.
{"formula": "Zn7P10", "space_group": "Fdd2", "property": "infrared spectrum", "method": {"name": "r²SCAN, from the harmonic vibrations at Γ and the Born charges", "program": "dft", "known_error": "In our tests of r²SCAN on 200 measured infrared and Raman lines of 41 crystals, half of the frequencies were within 1.6% and nine in ten within 7%, soft ones worst, but no intensity was compared with a measurement."}, "notes": ["By symmetry, the optical modes are 25A2, seen in Raman spectra alone; and 24A1 + 25B1 + 25B2, seen in both Raman and infrared spectra.", "Only a few kinds of bond are examined in naming a mode's motion, so it may also stretch others.", "The lines are at their harmonic, transverse frequencies. Stability away from Γ wasn't calculated. Intensities are areas, averaged over directions and for a mole of the formula as it's written. A relative one has the largest as 100, and is null where symmetry forbids the line. Brackets give the direction of the field that is absorbed. Only the main shares of the kinetic energy are given.", "The remaining notes are on the crystal's structure and ground state.", "The gap in r²SCAN is typically 20 to 30% too narrow, by our tests."], "caution": "Some of these results are doubtful; see the notes after them.", "values": {"infrared_active_lines": 74, "strongest_line_cm-1": 220, "its_intensity_km_per_mol": 422, "total_intensity_km_per_mol": 3855, "highest_polar_longitudinal_frequency_cm-1": 496, "lines": [{"frequency_cm-1": 48, "symmetry": "B2 (∥ b)", "relative_intensity": 9, "raman_active": true, "kinetic_energy": "Zn 93%"}, {"frequency_cm-1": 52, "symmetry": "B1 (∥ a)", "relative_intensity": 10, "raman_active": true, "kinetic_energy": "Zn 91%"}, {"frequency_cm-1": 68, "symmetry": "A2", "relative_intensity": null, "raman_active": true, "kinetic_energy": "Zn 91%"}, {"frequency_cm-1": 68, "symmetry": "A1 (∥ c)", "relative_intensity": 0, "raman_active": true, "kinetic_energy": "Zn 95%"}, {"frequency_cm-1": 70, "symmetry": "A2", "relative_intensity": null, "raman_active": true, "kinetic_energy": "Zn 96%"}, {"frequency_cm-1": 71, "symmetry": "B1 (∥ a)", "relative_intensity": 0, "raman_active": true, "kinetic_energy": "Zn 70%, P 30%"}, {"frequency_cm-1": 77, "symmetry": "A1 (∥ c)", "relative_intensity": 0, "raman_active": true, "kinetic_energy": "Zn 67%, P 33%"}, {"frequency_cm-1": 77, "symmetry": "B2 (∥ b)", "relative_intensity": 5, "raman_active": true, "kinetic_energy": "Zn 85%"}, {"frequency_cm-1": 78, "symmetry": "A2", "relative_intensity": null, "raman_active": true, "kinetic_energy": "Zn 73%, P 27%"}, {"frequency_cm-1": 79, "symmetry": "B1 (∥ a)", "relative_intensity": 11, "raman_active": true, "kinetic_energy": "Zn 72%, P 28%"}, {"frequency_cm-1": 81, "symmetry": "A1 (∥ c)", "relative_intensity": 20, "raman_active": true, "kinetic_energy": "Zn 83%, P 17%"}, {"frequency_cm-1": 84, "symmetry": "B2 (∥ b)", "relative_intensity": 0, "raman_active": true, "kinetic_energy": "Zn 90%"}, {"frequency_cm-1": 87, "symmetry": "A1 (∥ c)", "relative_intensity": 1, "raman_active": true, "kinetic_energy": "Zn 83%, P 17%"}, {"frequency_cm-1": 87, "symmetry": "B1 (∥ a)", "relative_intensity": 0, "raman_active": true, "kinetic_energy": "Zn 87%"}, {"frequency_cm-1": 88, "symmetry": "A2", "relative_intensity": null, "raman_active": true, "kinetic_energy": "Zn 73%, P 27%"}, {"frequency_cm-1": 92, "symmetry": "B1 (∥ a)", "relative_intensity": 0, "raman_active": true, "kinetic_energy": "Zn 85%"}, {"frequency_cm-1": 96, "symmetry": "B2 (∥ b)", "relative_intensity": 0, "raman_active": true, "kinetic_energy": "Zn 82%, P 18%"}, {"frequency_cm-1": 102, "symmetry": "B2 (∥ b)", "relative_intensity": 1, "raman_active": true, "kinetic_energy": "Zn 88%"}, {"frequency_cm-1": 103, "symmetry": "A2", "relative_intensity": null, "raman_active": true, "kinetic_energy": "Zn 81%, P 19%"}, {"frequency_cm-1": 106, "symmetry": "B1 (∥ a)", "relative_intensity": 0, "raman_active": true, "kinetic_energy": "Zn 92%"}, {"frequency_cm-1": 108, "symmetry": "A1 (∥ c)", "relative_intensity": 7, "raman_active": true, "kinetic_energy": "Zn 81%, P 19%"}, {"frequency_cm-1": 108, "symmetry": "B2 (∥ b)", "relative_intensity": 2, "raman_active": true, "kinetic_energy": "Zn 82%, P 18%"}, {"frequency_cm-1": 111, "symmetry": "A2", "relative_intensity": null, "raman_active": true, "kinetic_energy": "Zn 84%, P 16%"}, {"frequency_cm-1": 112, "symmetry": "A1 (∥ c)", "relative_intensity": 0, "raman_active": true, "kinetic_energy": "Zn 70%, P 30%"}, {"frequency_cm-1": 114, "symmetry": "B2 (∥ b)", "relative_intensity": 6, "raman_active": true, "kinetic_energy": "Zn 82%, P 18%"}, {"frequency_cm-1": 114, "symmetry": "B1 (∥ a)", "relative_intensity": 0, "raman_active": true, "kinetic_energy": "Zn 75%, P 25%"}, {"frequency_cm-1": 117, "symmetry": "A2", "relative_intensity": null, "raman_active": true, "kinetic_energy": "Zn 86%"}, {"frequency_cm-1": 118, "symmetry": "A1 (∥ c)", "relative_intensity": 0, "raman_active": true, "kinetic_energy": "Zn 86%"}, {"frequency_cm-1": 124, "symmetry": "B1 (∥ a)", "relative_intensity": 0, "raman_active": true, "kinetic_energy": "Zn 86%"}, {"frequency_cm-1": 125, "symmetry": "A2", "relative_intensity": null, "raman_active": true, "kinetic_energy": "Zn 69%, P 31%"}, {"frequency_cm-1": 125, "symmetry": "B2 (∥ b)", "relative_intensity": 0, "raman_active": true, "kinetic_energy": "Zn 79%, P 21%"}, {"frequency_cm-1": 134, "symmetry": "A1 (∥ c)", "relative_intensity": 0, "raman_active": true, "kinetic_energy": "Zn 86%"}, {"frequency_cm-1": 139, "symmetry": "A2", "relative_intensity": null, "raman_active": true, "kinetic_energy": "Zn 68%, P 32%"}, {"frequency_cm-1": 141, "symmetry": "B1 (∥ a)", "relative_intensity": 4, "raman_active": true, "kinetic_energy": "Zn 69%, P 31%"}, {"frequency_cm-1": 146, "symmetry": "B2 (∥ b)", "relative_intensity": 7, "raman_active": true, "kinetic_energy": "P 64%, Zn 36%"}, {"frequency_cm-1": 159, "symmetry": "B1 (∥ a)", "relative_intensity": 1, "raman_active": true, "kinetic_energy": "P 66%, Zn 34%"}, {"frequency_cm-1": 159, "symmetry": "A2", "relative_intensity": null, "raman_active": true, "kinetic_energy": "P 76%, Zn 24%"}, {"frequency_cm-1": 161, "symmetry": "B2 (∥ b)", "relative_intensity": 3, "raman_active": true, "kinetic_energy": "P 63%, Zn 37%"}, {"frequency_cm-1": 167, "symmetry": "A1 (∥ c)", "relative_intensity": 6, "raman_active": true, "kinetic_energy": "Zn 85%"}, {"frequency_cm-1": 169, "symmetry": "A2", "relative_intensity": null, "raman_active": true, "kinetic_energy": "Zn 85%, P 15%"}, {"frequency_cm-1": 170, "symmetry": "A1 (∥ c)", "relative_intensity": 17, "raman_active": true, "kinetic_energy": "P 74%, Zn 26%"}, {"frequency_cm-1": 174, "symmetry": "B1 (∥ a)", "relative_intensity": 3, "raman_active": true, "kinetic_energy": "Zn 68%, P 32%"}, {"frequency_cm-1": 174, "symmetry": "B2 (∥ b)", "relative_intensity": 11, "raman_active": true, "kinetic_energy": "Zn 87%"}, {"frequency_cm-1": 192, "symmetry": "A2", "relative_intensity": null, "raman_active": true, "kinetic_energy": "P 72%, Zn 28%"}, {"frequency_cm-1": 192, "symmetry": "B2 (∥ b)", "relative_intensity": 25, "raman_active": true, "kinetic_energy": "P 57%, Zn 43%"}, {"frequency_cm-1": 206, "symmetry": "A1 (∥ c)", "relative_intensity": 26, "raman_active": true, "kinetic_energy": "P 55%, Zn 45%"}, {"frequency_cm-1": 208, "symmetry": "B1 (∥ a)", "relative_intensity": 82, "raman_active": true, "kinetic_energy": "P 53%, Zn 47%"}, {"frequency_cm-1": 215, "symmetry": "A1 (∥ c)", "relative_intensity": 5, "raman_active": true, "kinetic_energy": "P 78%, Zn 22%"}, {"frequency_cm-1": 220, "symmetry": "B2 (∥ b)", "relative_intensity": 100, "raman_active": true, "kinetic_energy": "P 66%, Zn 34%"}, {"frequency_cm-1": 221, "symmetry": "B1 (∥ a)", "relative_intensity": 1, "raman_active": true, "kinetic_energy": "P 54%, Zn 46%"}, {"frequency_cm-1": 221, "symmetry": "A2", "relative_intensity": null, "raman_active": true, "kinetic_energy": "P 70%, Zn 30%"}, {"frequency_cm-1": 225, "symmetry": "B2 (∥ b)", "relative_intensity": 5, "raman_active": true, "kinetic_energy": "P 72%, Zn 28%"}, {"frequency_cm-1": 229, "symmetry": "B1 (∥ a)", "relative_intensity": 22, "raman_active": true, "kinetic_energy": "P 72%, Zn 28%"}, {"frequency_cm-1": 240, "symmetry": "A2", "relative_intensity": null, "raman_active": true, "kinetic_energy": "P 88%"}, {"frequency_cm-1": 242, "symmetry": "A1 (∥ c)", "relative_intensity": 35, "raman_active": true, "kinetic_energy": "P 81%, Zn 19%"}, {"frequency_cm-1": 271, "symmetry": "B2 (∥ b)", "relative_intensity": 44, "raman_active": true, "kinetic_energy": "P 84%, Zn 16%"}, {"frequency_cm-1": 275, "symmetry": "B1 (∥ a)", "relative_intensity": 17, "raman_active": true, "kinetic_energy": "P 84%, Zn 16%"}, {"frequency_cm-1": 278, "symmetry": "A1 (∥ c)", "relative_intensity": 60, "raman_active": true, "kinetic_energy": "P 79%, Zn 21%"}, {"frequency_cm-1": 281, "symmetry": "A2", "relative_intensity": null, "raman_active": true, "kinetic_energy": "P 79%, Zn 21%"}, {"frequency_cm-1": 285, "symmetry": "B2 (∥ b)", "relative_intensity": 4, "raman_active": true, "kinetic_energy": "P 92%"}, {"frequency_cm-1": 285, "symmetry": "B1 (∥ a)", "relative_intensity": 13, "raman_active": true, "kinetic_energy": "P 93%"}, {"frequency_cm-1": 291, "symmetry": "A1 (∥ c)", "relative_intensity": 36, "raman_active": true, "kinetic_energy": "P 90%"}, {"frequency_cm-1": 295, "symmetry": "A2", "relative_intensity": null, "raman_active": true, "kinetic_energy": "P 87%"}, {"frequency_cm-1": 304, "symmetry": "A1 (∥ c)", "relative_intensity": 4, "raman_active": true, "kinetic_energy": "P 89%"}, {"frequency_cm-1": 306, "symmetry": "B2 (∥ b)", "relative_intensity": 14, "raman_active": true, "kinetic_energy": "P 80%, Zn 20%"}, {"frequency_cm-1": 307, "symmetry": "B1 (∥ a)", "relative_intensity": 87, "raman_active": true, "kinetic_energy": "P 82%, Zn 18%"}, {"frequency_cm-1": 312, "symmetry": "A2", "relative_intensity": null, "raman_active": true, "kinetic_energy": "P 86%"}, {"frequency_cm-1": 315, "symmetry": "A1 (∥ c)", "relative_intensity": 3, "raman_active": true, "kinetic_energy": "P 92%"}, {"frequency_cm-1": 315, "symmetry": "B1 (∥ a)", "relative_intensity": 15, "raman_active": true, "kinetic_energy": "P 87%"}, {"frequency_cm-1": 316, "symmetry": "B2 (∥ b)", "relative_intensity": 4, "raman_active": true, "kinetic_energy": "P 88%"}, {"frequency_cm-1": 316, "symmetry": "B1 (∥ a)", "relative_intensity": 10, "raman_active": true, "kinetic_energy": "P 95%"}, {"frequency_cm-1": 319, "symmetry": "A2", "relative_intensity": null, "raman_active": true, "kinetic_energy": "P 90%"}, {"frequency_cm-1": 327, "symmetry": "B2 (∥ b)", "relative_intensity": 0, "raman_active": true, "kinetic_energy": "P 88%"}, {"frequency_cm-1": 328, "symmetry": "A2", "relative_intensity": null, "raman_active": true, "kinetic_energy": "P 88%"}, {"frequency_cm-1": 328, "symmetry": "A1 (∥ c)", "relative_intensity": 2, "raman_active": true, "kinetic_energy": "P 88%"}, {"frequency_cm-1": 337, "symmetry": "A1 (∥ c)", "relative_intensity": 64, "raman_active": true, "kinetic_energy": "P 84%, Zn 16%"}, {"frequency_cm-1": 337, "symmetry": "A2", "relative_intensity": null, "raman_active": true, "kinetic_energy": "P 85%, Zn 15%"}, {"frequency_cm-1": 338, "symmetry": "B2 (∥ b)", "relative_intensity": 79, "raman_active": true, "kinetic_energy": "P 90%"}, {"frequency_cm-1": 344, "symmetry": "B1 (∥ a)", "relative_intensity": 2, "raman_active": true, "kinetic_energy": "P 89%"}, {"frequency_cm-1": 349, "symmetry": "A1 (∥ c)", "relative_intensity": 12, "raman_active": true, "kinetic_energy": "P 88%"}, {"frequency_cm-1": 349, "symmetry": "A2", "relative_intensity": null, "raman_active": true, "kinetic_energy": "P 88%"}, {"frequency_cm-1": 357, "symmetry": "B2 (∥ b)", "relative_intensity": 0, "raman_active": true, "kinetic_energy": "P 87%"}, {"frequency_cm-1": 357, "symmetry": "B1 (∥ a)", "relative_intensity": 0, "raman_active": true, "kinetic_energy": "P 85%, Zn 15%"}, {"frequency_cm-1": 422, "symmetry": "B2 (∥ b)", "relative_intensity": 4, "raman_active": true, "kinetic_energy": "P 98%", "motion": "stretches P–P"}, {"frequency_cm-1": 426, "symmetry": "A2", "relative_intensity": null, "raman_active": true, "kinetic_energy": "P 98%", "motion": "stretches P–P"}, {"frequency_cm-1": 426, "symmetry": "B1 (∥ a)", "relative_intensity": 3, "raman_active": true, "kinetic_energy": "P 99%", "motion": "stretches P–P"}, {"frequency_cm-1": 428, "symmetry": "A1 (∥ c)", "relative_intensity": 0, "raman_active": true, "kinetic_energy": "P 99%", "motion": "stretches P–P"}, {"frequency_cm-1": 448, "symmetry": "B1 (∥ a)", "relative_intensity": 0, "raman_active": true, "kinetic_energy": "P 99%", "motion": "stretches P–P"}, {"frequency_cm-1": 449, "symmetry": "A1 (∥ c)", "relative_intensity": 0, "raman_active": true, "kinetic_energy": "P 99%", "motion": "stretches P–P"}, {"frequency_cm-1": 451, "symmetry": "B2 (∥ b)", "relative_intensity": 0, "raman_active": true, "kinetic_energy": "P 99%", "motion": "stretches P–P"}, {"frequency_cm-1": 453, "symmetry": "A2", "relative_intensity": null, "raman_active": true, "kinetic_energy": "P 99%", "motion": "stretches P–P"}, {"frequency_cm-1": 468, "symmetry": "B2 (∥ b)", "relative_intensity": 0, "raman_active": true, "kinetic_energy": "P 100%", "motion": "stretches P–P"}, {"frequency_cm-1": 469, "symmetry": "B1 (∥ a)", "relative_intensity": 0, "raman_active": true, "kinetic_energy": "P 100%", "motion": "stretches P–P"}, {"frequency_cm-1": 475, "symmetry": "A2", "relative_intensity": null, "raman_active": true, "kinetic_energy": "P 100%", "motion": "stretches P–P"}, {"frequency_cm-1": 477, "symmetry": "A1 (∥ c)", "relative_intensity": 0, "raman_active": true, "kinetic_energy": "P 100%", "motion": "stretches P–P"}, {"frequency_cm-1": 493, "symmetry": "B1 (∥ a)", "relative_intensity": 0, "raman_active": true, "kinetic_energy": "P 99%", "motion": "stretches P–P"}, {"frequency_cm-1": 493, "symmetry": "B2 (∥ b)", "relative_intensity": 0, "raman_active": true, "kinetic_energy": "P 99%", "motion": "stretches P–P"}, {"frequency_cm-1": 495, "symmetry": "A2", "relative_intensity": null, "raman_active": true, "kinetic_energy": "P 99%", "motion": "stretches P–P"}, {"frequency_cm-1": 496, "symmetry": "A1 (∥ c)", "relative_intensity": 3, "raman_active": true, "kinetic_energy": "P 99%", "motion": "stretches P–P"}]}, "structure": {"cell": {"a": 21.507, "b": 26.074, "c": 4.36}, "sites": [["Zn", "8a", 0, 0, 0], ["Zn", "16b", 0.0002, 0.2019, 0.4709], ["Zn", "16b", 0.1117, 0.2896, 0.6666], ["Zn", "16b", 0.1204, 0.4226, 0.2698], ["P", "16b", 0.036, 0.1376, 0.821], ["P", "16b", 0.0416, 0.0611, 0.6375], ["P", "16b", 0.0439, 0.4402, 0.8615], ["P", "16b", 0.0497, 0.3696, 0.5967], ["P", "16b", 0.0798, 0.2482, 0.2149]], "relaxed_in": "r²SCAN", "starting_structure": "a calculated one from the Materials Cloud three-dimensional crystals database, as copied in the data set Massive Atomic Diversity"}, "ground_state": {"method": "r²SCAN", "program": "dft", "energy_above_hull_meV_per_atom": 71, "magnetic_order": "none"}, "notes_on_the_results": {"notes": ["The second strongest line, at 307 cm⁻¹, is 87% as strong as the strongest, so a small error could make them change places.", "The Born charges, as means over directions and each element's atoms, are 1.95 for Zn and −1.37 for P. A line's dipole needn't follow from the mean Born charges, since their principal values run from 0.92 to 2.71 for Zn and from −3.11 to −0.07 for P."]}, "run_times": {"this_property": ["r²SCAN DFPT Γ-point phonons, permittivity and Born charges with their ground state (34 atoms, 36 k-points, 243-point k-mesh for the density and further k-points of its own for the field's response): 6.6 min on 16 vCPUs (AMD EPYC)."]}}